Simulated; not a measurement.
{"formula": "Y5PdAl4", "space_group": "P4/mmm", "property": "orbital make-up of the electronic states", "method": {"name": "r²SCAN, with Löwdin's projections of the states", "program": "our DFT code", "known_error": "In our tests on 61 crystals, our DFT code and VASP agreed within 0.05 eV on a centre and 1 point on a share nine times in ten, but another choice of orbitals often changes a share by 10 to 60% of itself, and typically moves a centre by 0.1 eV, or by 0.3 for an early metal's d and 0.7 for a metal's p."}, "notes": ["Our DFT code projects the states on free atoms' orbitals, made orthogonal by Löwdin's method, and our own script averages over energy, so counts and shares are approximate.", "A shell's centre is the mean energy of the middle 80% of its filled states, over all its element's atoms, and its marks are the means around their 10% and 90% points. Its count includes its share of the bonds, so a formally empty shell has one too.", "Energies are from the Fermi level, and states are counted down to −12 eV, or −17 for Y 4d and Al 3p. A shell may have gaps between its marks, so its centre is a mean and needn't be a level. Weight in a distant band can pull a mark far out, and the centre too.", "Densities of states are of both spins, and are converged to about 5%, except beside narrow peaks and in dips. Those at the Fermi level are averaged over about 0.1 eV, so beside a steep edge they take in its tail.", "The rest of the states lies in shells that aren't named, such as most elements' outer s, or in no orbital, as between the atoms. Most metals' empty p shells aren't projected on, so their neighbours' counts and shares take in part of that weight.", "The d shell of Y is wide enough to take in part of the neighbours' states, so its weight in the filled states and at the Fermi level can be too high."], "structure": {"cell": {"a": 3.578, "c": 17.968}, "sites": [["Y", "1a", 0, 0, 0], ["Y", "2g", 0, 0, 0.2025], ["Y", "2g", 0, 0, 0.4059], ["Pd", "1d", 0.5, 0.5, 0.5], ["Al", "2h", 0.5, 0.5, 0.101], ["Al", "2h", 0.5, 0.5, 0.3035]], "relaxed_in": "r²SCAN", "starting_structure": "a calculated one from the Alexandria database"}, "values": {"filled_shells": {"Y 4d": {"electrons_per_atom": 2.2, "centre_eV": -2.18, "lower_mark_eV": -5.1, "upper_mark_eV": -0.5}, "Pd 4d": {"electrons_per_atom": 9.3, "centre_eV": -3.38, "lower_mark_eV": -4.0, "upper_mark_eV": -2.5}, "Al 3p": {"electrons_per_atom": 2.2, "centre_eV": -2.24, "lower_mark_eV": -5.0, "upper_mark_eV": -0.8}}, "states_at_the_fermi_level_per_eV_per_atom": 0.34, "mean_states_per_eV_per_atom_in_ranges_from_the_fermi_level": {"−1.5 to 0 eV": 0.52, "−0.3 to 0 eV": 0.37, "0 to 0.3 eV": 0.31, "0 to 1.5 eV": 0.91}, "shares_at_the_fermi_level_percent": {"Y 4d": 61, "Al 3p": 20, "Pd 4d": 4, "the rest": 15}, "states_at_the_fermi_level_per_eV_per_atom_of_its_element": {"Y 4d": 0.41, "Pd 4d": 0.14, "Al 3p": 0.17}}, "ground_state": {"method": "r²SCAN", "program": "our DFT code", "energy_above_hull_meV_per_atom": 41, "magnetic_order": "none"}, "notes_on_the_results": {"notes": ["Within 1.5 eV of the Fermi level the density of states, per eV and atom and averaged over about 0.1 eV, is highest (1.36) at +1.15 eV. Within 1.5 eV of the Fermi level it is lowest (0.30) at +0.15 eV."]}, "run_times": {"this_property": ["Our DFT code, r²SCAN single point with density of states (10 atoms, 300 k-points, 1,296-point k-mesh for the density of states): 17 s on 16 vCPUs (AMD EPYC)."]}}